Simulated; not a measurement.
{"formula": "Li2Mn(SO4)2·2H2O", "space_group": "P2_1/c", "property": "effective masses", "method": {"name": "r²SCAN+U+rVV10 without spin–orbit coupling or phonons, as the bare bands' conductivity masses, averaged over each edge's carriers at 300 K", "program": "The DFT code and BoltzTraP2 26.3.1"}, "notes": ["A carrier's mass is the harmonic mean over directions.", "The distance to the next band is the least at one k-point, among the states within 0.1 eV of the edge.", "The moments are held in their order, which a real crystal may have lost at 300 K. Another order, even of nearly the same energy, can halve or double a heavy mass.", "Values are capped at 50 mₑ. A heavier mass is only rough, and the interpolation's noise can make it far too light.", "These masses can depend strongly on the U, and with the same U two codes differed by a quarter in one of our tests. Real carriers in such a crystal may hop as small polarons, which are left out.", "The remaining notes are on the crystal's structure and ground state.", "In our tests on oxides of divalent Mn or Ni, the gap in r²SCAN with a U was mostly too narrow, by up to 1.8 eV.", "r²SCAN+U+rVV10 can choose the wrong magnetic order, or give one to a crystal that really has none."], "caution": "Some of these results are doubtful; see the notes after them.", "structure": {"cell": {"a": 5.316, "b": 13.074, "c": 5.467, "beta": 97.61}, "sites": [["Li", "4e", 0.3449, 0.1157, 0.6799], ["Mn", "2a", 0, 0, 0], ["H", "4e", 0.1193, 0.2029, 0.9928], ["H", "4e", 0.3529, 0.1518, 0.1497], ["S", "4e", 0.2311, 0.6153, 0.0194], ["O", "4e", -0.0094, 0.672, 0.9958], ["O", "4e", 0.2236, 0.1407, 0.0044], ["O", "4e", 0.2237, 0.5313, 0.2025], ["O", "4e", 0.273, 0.5694, 0.7773], ["O", "4e", 0.4532, 0.6811, 0.0936]], "relaxed_in": "r²SCAN+U+rVV10 (U = 1.7 eV on Mn)", "starting_structure": "a calculated one from the Alexandria database"}, "values": {"electron_mass_mₑ": 0.63, "electron_masses_by_direction_mₑ": {"along c": 0.56, "along b": 0.64, "normal to the bc plane": 0.7}, "electron_mass_within_layers_mₑ": 0.62, "electron_density_of_states_mass_mₑ": 0.61, "effective_density_of_conduction_states_at_300_K_per_cm3": 1.2e+19, "distance_to_the_next_conduction_band_of_its_spin_eV": 0.23, "hole_mass_mₑ": 42, "hole_masses_by_direction_mₑ": {"at 2° from a": 20, "along b": "over 50", "at 2° from the normal to the ab plane": "over 50"}, "hole_mass_within_layers_mₑ": 36, "hole_density_of_states_mass_mₑ": 15, "effective_density_of_valence_states_at_300_K_per_cm3": 1.5e+21, "distance_to_the_next_valence_band_of_its_spin_eV": 0.0}, "ground_state": {"method": "r²SCAN+U+rVV10", "program": "dft", "energy_above_hull_meV_per_atom": 9, "magnetic_order": "antiferromagnetic"}, "notes_on_the_results": {"notes": ["Holes: 20.0 mₑ at 2° from a, 61 along b and 200 at 2° from the normal to the ab plane, with a harmonic mean of 42.0. Within the layers the mass runs from 20.0 mₑ at 2° from a to 200 at 2° from the normal to the ab plane, with a harmonic mean of 36.3, or 28.5 with the heavier counted as 50. Their density-of-states mass, with all bands and valleys, is 15.1 mₑ. At the edge's own wavevector, the next band of its spin lies 0.03 eV lower. Among the states within 0.1 eV of the edge, that vertical distance falls to zero.", "The magnetic cell is twice as large as the crystal's primitive cell. That folds the bands, so the next band can be the same one, brought from another wavevector."], "on_the_method": {"known_error": "We have no test on magnets or on bands as narrow as its holes', whose masses depend strongly on the functional and the U, and whose real carriers often hop as small polarons."}}, "run_times": {"this_property": ["r²SCAN+U+rVV10 single point with band energies, 7 runs (76 atoms, 56 k-points, spin-polarised): from 59 s (bands at 29 k-points) to 13 min (bands at 160 k-points) on 16 vCPUs, summing to 46 min.", "BoltzTraP2, band interpolation and Boltzmann transport (76 atoms, 20 bands, 251 irreducible k-points): 6 s on 4 vCPUs (AMD EPYC).", "Together these used 12 vCPU-hours."]}}